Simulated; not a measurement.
{"series": "Ir(MeCp)(cod)* → Ir(cyclo[CCH2CH2CHCHCH2CH2CH])(MeCp)* + H* (MeCp is methylcyclopentadienyl, C6H7) (cod is 1,5-cyclooctadiene, C8H12) on Ir(211)", "what_changes": "the layer that covers the face", "about": "These values are gathered from the members' own records, and the series may have further members that aren't given here. A pair of members is compared in the methods that have both. The methods disagree on it if two put it in opposite orders, each by more than any stated margin, and it's otherwise too close to tell if one is within that margin. Signs are counted likewise. A percentage is null where the mean size is within the margin. Agreement between methods doesn't show that they're right.", "quantities": [{"quantity": "the top above the free molecule, in eV", "methods_and_checks": ["Plane-wave PAW DFT. rev-vdW-DF2 made the structures and vibrations, from starts that learned potentials proposed, and r²SCAN+rVV10, optB88-vdW and RPBE are single points on those structures. optB88-vdW is close kin to rev-vdW-DF2, so their agreement shows little. RPBE has no dispersion, so it binds large fragments too weakly, to the slab and to each other. A star marks what is adsorbed. Energies are electronic, with no zero-point energy unless they say so. PET-MAD ran with D3 dispersion. A covered cell keeps its whole layer, and no barrier to getting through that is counted. Against 15 barriers of small molecules on Ru, Rh, Ir and NiAl, derived from measurements (three are those of functionals that match molecular beams, one of them RPBE), the mean absolute error was 0.41 eV (46% of the mean size) in rev-vdW-DF2, 0.50 (55%) in r²SCAN+rVV10, 0.35 (39%) in optB88-vdW and 0.16 (18%) in RPBE. On average rev-vdW-DF2 put the 7 from the gas 0.56 eV (77%) too low, the 5 splittings on the surface 0.29 eV (31%) too low and the 3 recombinations 0.28 eV (22%) too high. In rev-vdW-DF2, 29 differences between them of over 0.2 eV (0.87 on average) were 58% off, and 86% had the right sign. So rev-vdW-DF2 missed our pass mark (0.2 eV and 25%, with differences under 50% off and 85% right in sign). RPBE met it. Trends between faces are barely tested. No measured case had a halogen, a precursor or a large ligand, or was on Mo or a silicide. That check is of clean faces. Among spectators only two values were checked, water's binding among O on Ru and CO's barrier to burning among O on Rh (with 0.44 of a layer, against the measured 0.5), and the mean absolute error was 0.18 eV (20% of the mean size) in rev-vdW-DF2, 0.33 (37%) in r²SCAN+rVV10, 0.18 (21%) in optB88-vdW and 0.27 (30%) in RPBE. These are too few for a pass."], "members": [{"member": "none", "rev-vdW-DF2": -4.04, "r²SCAN+rVV10": -4.79, "optB88-vdW": -3.81, "RPBE": -0.75}, {"member": "(MeCp)*, 2 in the cell, or 1.1 a nm² (MeCp is methylcyclopentadienyl, C6H7)", "note": "Its own record lists doubts.", "rev-vdW-DF2": -3.5, "r²SCAN+rVV10": -4.24, "optB88-vdW": -3.3, "RPBE": 0.22}, {"member": "H*, 10 in the cell, or 5.5 a nm²", "note": "Its own record lists doubts.", "rev-vdW-DF2": -2.45, "r²SCAN+rVV10": -3.2, "optB88-vdW": -2.16, "RPBE": 1.12}, {"member": "CO*, 14 in the cell, or 7.7 a nm²", "note": "Its own record lists doubts.", "rev-vdW-DF2": -0.28, "r²SCAN+rVV10": -1.09, "optB88-vdW": -0.12, "RPBE": 5.2}, {"member": "NH*, 14 in the cell, or 7.7 a nm²", "note": "Its own record lists doubts.", "rev-vdW-DF2": -0.13, "r²SCAN+rVV10": -0.89, "optB88-vdW": 0.1, "RPBE": 4.26}, {"member": "O*, 14 in the cell, or 7.7 a nm²", "note": "Its own record lists doubts.", "rev-vdW-DF2": -0.39, "r²SCAN+rVV10": -1.39, "optB88-vdW": -0.15, "RPBE": 4.55}], "agreement": {"margin": 0.05, "all methods but RPBE": {"on_each_member's_sign": {"agree": 5, "disagree": 1}, "on_each_pair's_order": {"agree": 14, "disagree": 0, "too_close_to_tell": 1}}, "all methods": {"on_each_member's_sign": {"agree": 1, "disagree": 5}, "on_each_pair's_order": {"agree": 12, "disagree": 2, "too_close_to_tell": 1}}, "r²SCAN+rVV10 against rev-vdW-DF2": {"on_each_member's_sign": {"agree": 6, "disagree": 0}, "on_each_pair's_order": {"agree": 15, "disagree": 0}, "mean_difference": -0.802, "mean_absolute_difference_as_percent_of_the_mean_size": 44.6, "mean_absolute_difference_in_changes_between_members_as_percent_of_their_mean_size": 4.8}, "optB88-vdW against rev-vdW-DF2": {"on_each_member's_sign": {"agree": 5, "disagree": 1}, "on_each_pair's_order": {"agree": 14, "disagree": 0, "too_close_to_tell": 1}, "mean_difference": 0.225, "mean_absolute_difference_as_percent_of_the_mean_size": 12.5, "mean_absolute_difference_in_changes_between_members_as_percent_of_their_mean_size": 2.5}, "RPBE against rev-vdW-DF2": {"on_each_member's_sign": {"agree": 1, "disagree": 5}, "on_each_pair's_order": {"agree": 13, "disagree": 2}, "mean_difference": 4.23, "mean_absolute_difference_as_percent_of_the_mean_size": 235.3, "mean_absolute_difference_in_changes_between_members_as_percent_of_their_mean_size": 50.3}}}]}